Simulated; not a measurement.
{"formula": "BaPr2MnS5", "space_group": "I4/mcm", "property": "electric field gradients and quadrupole couplings", "method": {"name": "r²SCAN", "program": "our DFT code", "known_error": "In our tests on 74 crystals, none a known magnet or with a U, 83 quadrupole couplings lay typically 10% from the measured ones, but small ones can be far off, and in four salts with nearly degenerate d orbitals Fe's Mössbauer splittings were mostly 1.6 to 3 times too large."}, "notes": ["The gradients are for atoms at rest. Vzz is the tensor's principal value of largest size. A coupling is the size of eQVzz/h, for the isotope's tabulated quadrupole moment Q (Stone, IAEA, INDC(NDS)-0833, 2021). A site's number counts its element's sites in the structure's order.", "The gradients are those of the magnetic state, whose order, uneven filling of the orbitals or slight distortion can give a site a gradient or an asymmetry that the structure's symmetry forbids. Where it makes a site's atoms differ, the largest is given. An NQR line leaves out the hyperfine field of that order, which would split it.", "Any hyperfine field from the 4f moments of Pr is left out.", "The remaining notes are on the crystal's structure and ground state.", "Pr is calculated as trivalent, with its 4f electrons held in the core, so their moment and levels are left out. Its PAW file is pslibrary's, regenerated with an added f projector that was set by agreement with VASP.", "r²SCAN can choose the wrong magnetic order, or give one to a crystal that really has none."], "caution": "The crystal's structure or ground state is in some doubt; see the notes after the results.", "values": {"sites": {"Ba": {"Vzz_1e21_V_per_m2": -3.48, "asymmetry": 0.0, "isotope": "137Ba", "quadrupole_coupling_size_MHz": 19.8, "highest_NQR_line_MHz": 9.92}, "Pr": {"Vzz_1e21_V_per_m2": null}, "Mn": {"Vzz_1e21_V_per_m2": -3.6, "asymmetry": 0.0, "Vzz_axis": "along c", "isotope": "55Mn", "quadrupole_coupling_size_MHz": 28.7, "highest_NQR_line_MHz": 8.61}, "S1": {"Vzz_1e21_V_per_m2": -3.15, "asymmetry": 0.0, "isotope": "33S", "quadrupole_coupling_size_MHz": 5.29, "highest_NQR_line_MHz": 2.64}, "S2": {"Vzz_1e21_V_per_m2": 1.68, "asymmetry": 0.41, "isotope": "33S", "quadrupole_coupling_size_MHz": 2.82, "highest_NQR_line_MHz": 1.45}}}, "structure": {"cell": {"a": 7.963, "c": 13.801}, "sites": [["Ba", "4a", 0, 0, 0.25], ["Pr", "8h", 0.1618, 0.6618, 0], ["Mn", "4b", 0, 0.5, 0.25], ["S", "4c", 0, 0, 0], ["S", "16l", 0.1508, 0.6508, 0.3659]], "relaxed_in": "r²SCAN", "starting_structure": "a measured one from the Crystallography Open Database"}, "ground_state": {"method": "r²SCAN", "program": "our DFT code", "energy_above_hull_meV_per_atom": 0, "magnetic_order_without_4f_moments": "antiferromagnetic"}, "notes_on_the_results": {"notes": ["In 10²¹ V/m², Vzz comes out as −2.97 (asymmetry 0.45) at Pr. That isn't given as a value, since the 4f electrons are frozen as a round shell, which leaves out their own gradient.", "By Löwdin's projections, Mn's d orbitals hold 5.42 electrons, and dxy + dx²−y² − (dxz + dyz)/2 − dz² is −0.05, with z along the axis of Vzz. These counts move charge from anions to cations, so they compare only between sites with like neighbours, and to about 0.03 electron. A positive imbalance makes Vzz more positive, but uneven p orbitals, which aren't counted, often outweigh it.", "The remaining notes are on the crystal's structure and ground state.", "Without a U, the gap in r²SCAN of a compound with moments on an open d shell can be several times too narrow."]}, "run_times": {"this_property": ["Our DFT code, r²SCAN single point with electric field gradients (18 atoms, 5×5×5 k-mesh, spin-polarised): 28 s on 16 vCPUs (AMD EPYC).", "Our DFT code, r²SCAN single point (18 atoms, 5×5×5 k-mesh, spin-polarised): 31 s on 16 vCPUs (AMD EPYC).", "Together these used 16 vCPU-minutes."]}}